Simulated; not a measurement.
{"formula": "K5O2Cl", "space_group": "I4/mcm", "property": "electric field gradients and quadrupole couplings", "method": {"name": "r²SCAN", "program": "dft", "known_error": "In our tests on 74 crystals, 83 quadrupole couplings of various elements lay typically 10% from the measured ones, and within 25% four times in five, though small ones can be far off."}, "notes": ["The gradients are for atoms at rest. Vzz is the tensor's principal value of largest size. A coupling is the size of eQVzz/h, for the isotope's tabulated quadrupole moment Q (Stone, IAEA, INDC(NDS)-0833, 2021). A site's number counts its element's sites in the structure's order.", "The remaining notes are on the crystal's structure and ground state.", "The gap in r²SCAN is typically 20 to 30% too narrow, by our tests."], "caution": "Some of these results are doubtful; see the notes after them.", "structure": {"cell": {"a": 7.518, "c": 13.448}, "sites": [["K", "4c", 0, 0, 0], ["K", "16l", 0.1444, 0.6444, 0.1125], ["O", "8h", 0.337, 0.837, 0], ["Cl", "4a", 0, 0, 0.25]], "relaxed_in": "r²SCAN", "starting_structure": "a calculated one from the Open Quantum Materials Database"}, "values": {"sites": {"K1": {"Vzz_1e21_V_per_m2": 4.88, "asymmetry": 0.0, "isotope": "39K", "quadrupole_coupling_size_MHz": 7.12, "highest_NQR_line_MHz": 3.56}, "K2": {"Vzz_1e21_V_per_m2": -2.01, "asymmetry": 0.9, "isotope": "39K", "quadrupole_coupling_size_MHz": 2.92, "highest_NQR_line_MHz": 1.65}, "O": {"Vzz_1e21_V_per_m2": -2.34, "asymmetry": 0.92, "isotope": "17O", "quadrupole_coupling_size_MHz": 1.45, "highest_NQR_line_MHz": 0.389}, "Cl": {"Vzz_1e21_V_per_m2": -0.82, "asymmetry": 0.0, "Vzz_axis": "along c (towards a neighbouring K)", "isotope": "35Cl", "quadrupole_coupling_size_MHz": 1.62, "highest_NQR_line_MHz": 0.809}}}, "ground_state": {"method": "r²SCAN", "program": "dft", "energy_above_hull_meV_per_atom": 35, "magnetic_order": "none"}, "notes_on_the_results": {"notes": ["By Löwdin's projections, Cl's p orbital along the axis of Vzz holds 1.93 electrons, and the two across it 1.93 each on average. These counts move charge from anions to cations, so they compare only between sites with like neighbours, and to about 0.03 electron. In our tests an imbalance of under 0.2 electron followed the gradient poorly.", "Where the asymmetry is near 1, Vzz's sign and axis say little."]}, "run_times": {"this_property": ["r²SCAN single point with electric field gradients (16 atoms, 5×5×5 k-mesh): 6 s on 4 vCPUs (AMD EPYC).", "r²SCAN single point (16 atoms, 5×5×5 k-mesh): 8 s on 4 vCPUs (AMD EPYC).", "Together these used 56 vCPU-seconds."]}}